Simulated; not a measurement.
{"formula": "NaCu2CmF8", "space_group": "I422", "property": "effective masses", "method": {"name": "r²SCAN without spin–orbit coupling or phonons, as the bare bands' conductivity masses, averaged over each edge's carriers at 300 K", "program": "The DFT code and BoltzTraP2 26.3.1"}, "notes": ["A carrier's mass is the harmonic mean over directions.", "The distance to the next band is the least at one k-point, among the states within 0.1 eV of the edge.", "A density-of-states mass is that of one band with both spins which would hold as many carriers.", "The moments are held in their order, which a real crystal may have lost at 300 K. Another order, even of nearly the same energy, can halve or double a heavy mass.", "In reality an actinide's 5f bands are much changed by spin–orbit coupling and by correlation, which are left out, so the figures for any edge that is made of them are only a rough guide.", "Coordinates of k are in the reciprocal axes of the conventional cell.", "The remaining notes are on the crystal's structure and ground state.", "Nearly all the compounds of Cm from which the hull is built are copies of like elements' compounds, so a missing competing phase is likelier than usual.", "With spin–orbit coupling a gap in r²SCAN is usually too narrow, so it needn't be nearer the real one than the gap without.", "r²SCAN can choose the wrong magnetic order, or give one to a crystal that really has none."], "caution": "Some of these results are doubtful; see the notes after them.", "values": {"electron_mass_mₑ": 3.2, "electron_masses_by_direction_mₑ": {"in the ab plane": 5.2, "along c": 1.8}, "electron_density_of_states_mass_mₑ": 3.2, "effective_density_of_conduction_states_at_300_K_per_cm3": 1.5e+20, "conduction_bottom_at": "zone-boundary point k = (0.5, 0.5, 0)", "distance_to_the_next_conduction_band_of_its_spin_eV": 0.22, "distance_to_the_conduction_bottom_of_the_other_spin_eV": 3.0, "hole_mass_mₑ": 26, "hole_masses_by_direction_mₑ": {"in the ab plane": 30, "along c": 21}, "hole_density_of_states_mass_mₑ": 9.0, "effective_density_of_valence_states_at_300_K_per_cm3": 6.7e+20, "valence_top_at": "Γ", "distance_to_the_next_valence_band_of_its_spin_eV": 0.1, "distance_to_the_valence_top_of_the_other_spin_eV": 0.52}, "structure": {"cell": {"a": 5.443, "c": 10.421}, "sites": [["Na", "2a", 0, 0, 0], ["Cu", "4d", 0, 0.5, 0.25], ["Cm", "2b", 0, 0, 0.5], ["F", "16k", 0.1723, 0.3189, 0.6237]], "relaxed_in": "r²SCAN", "starting_structure": "a calculated one, made by putting other elements into a structure from the Materials Project or the Crystallography Open Database, with its cell estimated from like compounds, by learned potentials and a fit to DFT's volumes"}, "ground_state": {"method": "r²SCAN", "program": "dft", "energy_above_hull_meV_per_atom": 0, "magnetic_order": "ferrimagnetic"}, "notes_on_the_results": {"notes": ["The gap of these bands, 1.81 eV, is well under HSE06's, 4.59, so their edges may be other states than the real ones, or have other shapes.", "The remaining notes are on the crystal's structure and ground state.", "Without a U, the gap in r²SCAN of a compound with moments on an open d shell can be several times too narrow."], "on_the_method": {"known_error": "We have no test on magnets or on bands as narrow as its electrons' and holes', whose masses depend strongly on the functional, and whose real carriers often hop as small polarons."}}, "run_times": {"this_property": ["r²SCAN single point with band energies, 4 runs (12 atoms, 256 k-points, spin-polarised): from 31 s (bands at 46 k-points) to 72 s (bands at 320 k-points) on 16 vCPUs, summing to 3.2 min.", "BoltzTraP2, band interpolation and Boltzmann transport (12 atoms, 11 bands, 160 irreducible k-points): 7 s on 4 vCPUs (AMD EPYC).", "Together these used 51 vCPU-minutes."]}}